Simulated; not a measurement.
{"formula": "KCuScF6", "space_group": "C2", "property": "orbital make-up of the electronic states", "method": {"name": "r²SCAN+U (U = 3 eV on Cu), with Löwdin's projections of the states", "program": "our DFT code", "known_error": "In our tests on eleven compounds of Cr to Ni, VASP's U, which acts on other orbitals than our DFT code's, gave the d states 1 to 9 points more of the valence edge, in one made the lowest empty state another band's, and moved the d states' centre up by up to 0.4 eV and the anion's p down by up to 0.6 in the five where those were compared, while another choice of orbitals often changes a share by 10 to 60% of itself."}, "notes": ["Our DFT code projects the states on free atoms' orbitals, made orthogonal by Löwdin's method, and our own script averages over energy, so counts and shares are approximate.", "A shell's centre is the mean energy of the middle 80% of its filled states, over all its element's atoms, and its marks are the means around their 10% and 90% points. Its count includes its share of the bonds, so a formally empty shell has one too.", "What a shell has below the lowest energy that is counted, as in the 2s bands of N, O and F, is left out, so its count can be short.", "Energies are from the valence-band top, and states are counted down to −12 eV, or −17 for K 3p. A shell may have gaps between its marks, so its centre is a mean and needn't be a level. Weight in a distant band can pull a mark far out, and the centre too.", "The U lowers the filled states of the shell that it acts on and raises the empty ones, so these figures depend on its size.", "The shares of the highest filled and the lowest empty state are means over any states that are degenerate with them. Those within 0.3 eV can differ, since a flatter band nearby can outweigh that state.", "The rest of the states lies in shells that aren't named, such as most elements' outer s, or in no orbital, as between the atoms. Most metals' empty p shells aren't projected on, so their neighbours' counts and shares take in part of that weight.", "The d shell of Sc is wide enough to take in part of the neighbours' states, so its weight in the filled states can be too high.", "The remaining notes are on the crystal's structure and ground state.", "In our tests on five chlorides and bromides, the gap in r²SCAN with a U was up to 1.5 eV too narrow. We have tested no fluoride, whose gap may be several eV too narrow.", "r²SCAN+U can choose the wrong magnetic order, or give one to a crystal that really has none."], "caution": "The crystal's structure or ground state is in some doubt; see the notes after the results.", "values": {"filled_shells": {"K 3p": {"electrons_per_atom": 6.0, "centre_eV": -10.07, "lower_mark_eV": -10.1, "upper_mark_eV": -10.1}, "Cu 3d": {"electrons_per_atom": 9.1, "centre_eV": -2.71, "lower_mark_eV": -5.0, "upper_mark_eV": -0.7}, "Sc 3d": {"electrons_per_atom": 1.0, "centre_eV": -3.19, "lower_mark_eV": -4.3, "upper_mark_eV": -2.0}, "F 2p": {"electrons_per_atom": 5.7, "centre_eV": -2.63, "lower_mark_eV": -4.2, "upper_mark_eV": -1.4}}, "shares_within_0.3_eV_of_the_valence_band_top_percent": {"Cu 3d": 56, "F 2p": 41, "the rest": 2}, "shares_within_0.3_eV_of_the_conduction_band_bottom_percent": {"Cu 3d": 79, "F 2p": 18, "Sc 3d": 1, "the rest": 3}, "shares_of_the_highest_filled_state_percent": {"Cu 3d": 55, "F 2p": 42, "the rest": 2}, "shares_of_the_lowest_empty_state_percent": {"Cu 3d": 79, "F 2p": 17, "Sc 3d": 1, "the rest": 3}, "other_spins_edge_below_the_valence_band_top_eV": 0.58, "other_spins_edge_above_the_conduction_band_bottom_eV": 2.91, "top_and_bottom_have_opposite_spins": false}, "structure": {"cell": {"a": 5.568, "b": 9.152, "c": 5.655, "beta": 92.13}, "sites": [["K", "2a", 0, 0, 0], ["Cu", "2b", 0, 0.3238, 0.5], ["Sc", "2b", 0, 0.6621, 0.5], ["F", "4c", 0.1259, 0.4831, 0.6902], ["F", "4c", 0.17, 0.7965, 0.7189], ["F", "4c", 0.1859, 0.1781, 0.6763]], "relaxed_in": "r²SCAN+U (U = 3 eV on Cu)", "starting_structure": "a calculated one from the Alexandria database"}, "ground_state": {"method": "r²SCAN+U", "program": "our DFT code", "energy_above_hull_meV_per_atom": 48, "magnetic_order": "ferromagnetic", "kind_of_order_is_decided_in_this_method": false}, "notes_on_the_results": {"notes": ["The highest energy at which K 3p holds most of the states is −10.00 eV, and the next band begins 4.15 eV above that.", "The remaining notes are on the crystal's structure and ground state.", "The magnetic order is undecided, since the lowest states are too close to rank with confidence.", "The electrons with a U may settle in several states, and this is the lowest that a search found in this cell."]}, "run_times": {"this_property": ["Our DFT code, r²SCAN+U single point with density of states (9 atoms, 180 k-points, 1,440-point k-mesh for the density of states, spin-polarised): 58 s on 16 vCPUs (Intel Xeon)."]}}